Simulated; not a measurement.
{"formula": "BiTaO4", "space_group": "Pnna", "property": "relaxed structure and ground state", "method": {"name": "optB86b-vdW", "program": "VASP 6.6.1", "in_general": "The crystal is relaxed with density functional theory in VASP, a plane-wave PAW code, using optB86b-vdW, a nonlocal van der Waals functional, with spin. DFT starts from a learned potential's guess (PET-MAD or PET-OMat) where that lies near the starting structure, and from the starting structure too where the guess goes far. A few collinear magnetic orders are tried wherever a moment survives, and the relaxation keeps the starting symmetry unless such an order lowers it. All this is at 0 K, for perfectly ordered crystals, without zero-point energy, spin–orbit coupling or a Hubbard U. VASP gives the energies, forces and stresses, and our own optimiser moves the atoms and the cell, with the stress corrected for the finite cutoff.", "caveats": ["Spin–orbit coupling, which is left out, may narrow this gap. In our tests on 266 insulators with bismuth, pooled over methods from PBE and r²SCAN to hybrids and G₀W₀, it took 0.45 eV off the gap in the median, and up to 1.7."]}, "values": {"volume_Å3_per_atom": 13.92, "density_g_per_cm3": 9.03, "formation_energy_eV_per_atom": -2.379, "band_gap_eV": 3.0, "least_direct_gap_eV": 3.03, "magnetic_order": "none"}, "structure": {"cell": {"a": 5.679, "b": 11.788, "c": 4.989}, "sites": [["Bi", "4c", 0.25, 0, 0.2267], ["Ta", "4d", 0.6377, 0.25, 0.25], ["O", "8e", 0.0846, 0.0981, 0.9133], ["O", "8e", 0.1411, 0.694, 0.006]], "relaxed_in": "optB86b-vdW", "starting_structure": "a measured one from the Crystallography Open Database", "before_relaxation": {"space_group": "Pnna", "cell": {"a": 5.638, "b": 11.773, "c": 4.961}, "sites": [["Bi", "4c", 0.25, 0, 0.2208], ["Ta", "4d", 0.6371, 0.25, 0.25], ["O", "8e", 0.081, 0.093, 0.906], ["O", "8e", 0.136, 0.697, 0.037]]}}, "measured": ["Measured at an unlisted temperature: a = 5.638 Å, b = 11.773 Å and c = 4.961 Å (Lee et al., Journal of Solid State Chemistry 174, 310, 2003; COD 1532721). The relaxed volume is 1.4% larger. In the measured cell, the relaxed fractional coordinates put every atom within 0.16 Å of its measured place."], "notes_on_the_results": {"notes": ["Relaxed BiTaO₄: space group Pnna, 24 atoms in the primitive cell, 13.92 Å³ per atom, 9.03 g/cm³", "Neighbours: Bi has 6 O (2 at 2.16, 2 at 2.33 and 2 at 2.72 Å). Ta has 6 O (2 at 1.91, 2 at 1.99 and 2 at 2.10 Å) [TaO₆ octahedron, uneven bonds, angles 81 to 98°]. O1 has 1 Ta at 1.99 Å and 2 Bi at 2.16 and 2.33 Å. O2 has 2 Ta at 1.91 and 2.10 Å (141° apart) and 1 Bi at 2.72 Å. The shortest Bi–Bi distance is 3.63 Å, Bi–Ta 3.68 Å and Ta–Ta 3.78 Å.", "DFT ends in this structure both from the starting structure and from a learned potential's guess.", "Formation energy: −2.379 eV per atom, from rhombohedral Bi (space group R-3m), bcc Ta (space group Im-3m) and O₂ molecules.", "Magnetism: no moments survive from a start with parallel spins.", "Band gap (optB86b-vdW): 3.00 eV, indirect, from Γ to a point near k = (0.19, 0, 0). At their nearest, the two edges' k-points lie 0.21 Å⁻¹ apart. The least direct gap is 3.03 eV, at Γ. Spin–orbit coupling, which is left out, may narrow this gap. In our tests on 266 insulators with bismuth, pooled over methods from PBE and r²SCAN to hybrids and G₀W₀, it took 0.45 eV off the gap in the median, and up to 1.7. Here k is in the reciprocal axes of the conventional cell."]}, "run_times": {"this_calculation": ["VASP, optB86b-vdW single point, 3 runs (24 atoms): from 4.0 min (60 k-points) to 11 min (18 k-points, spin-polarised, light settings) on 32 vCPUs, summing to 21 min.", "The learned potential PET-OMat, finite-difference Hessian to precondition DFT's relaxation, 2 runs (24 atoms): 11 to 13 s each on 4 vCPUs (AMD EPYC).", "VASP, optB86b-vdW relaxation, 2 runs (24 atoms): 5.5 min (18 k-points, 4 steps) and 8.3 min (12 k-points, 7 steps) on 32 vCPUs.", "VASP, optB86b-vdW single point with band energies (24 atoms, 24 k-points, bands at 81 k-points): 12 min on 32 vCPUs (AMD EPYC).", "Together these used 25 vCPU-hours."]}}